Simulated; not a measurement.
{"formula": "PrTe2Se", "space_group": "Cmcm", "property": "orbital make-up of the electronic states", "method": {"name": "r²SCAN+rVV10, with Löwdin's projections of the states", "program": "our DFT code", "known_error": "In our tests on 61 crystals, our DFT code and VASP agreed within 0.05 eV on a centre and 1 point on a share nine times in ten, but another choice of orbitals often changes a share by 10 to 60% of itself, and typically moves a centre by 0.1 eV, or by 0.3 for an early metal's d and 0.7 for a metal's p."}, "notes": ["Our DFT code projects the states on free atoms' orbitals, made orthogonal by Löwdin's method, and our own script averages over energy, so counts and shares are approximate.", "A shell's centre is the mean energy of the middle 80% of its filled states, over all its element's atoms, and its marks are the means around their 10% and 90% points. Its count includes its share of the bonds, so a formally empty shell has one too.", "Energies are from the Fermi level, and states are counted down to −17 eV. A shell may have gaps between its marks, so its centre is a mean and needn't be a level. Weight in a distant band can pull a mark far out, and the centre too.", "Densities of states are of both spins, and are converged to about 5%, except beside narrow peaks and in dips. Those at the Fermi level are averaged over about 0.1 eV, so beside a steep edge they take in its tail.", "The rest of the states lies in shells that aren't named, such as most elements' outer s, or in no orbital, as between the atoms. Most metals' empty p shells aren't projected on, so their neighbours' counts and shares take in part of that weight.", "The d shell of Pr is wide enough to take in part of the neighbours' states, so its weight in the filled states and at the Fermi level can be too high.", "These states are calculated without spin–orbit coupling, which would split Se 4p and Te 5p.", "The remaining notes are on the crystal's structure and ground state.", "Pr is calculated as trivalent, with its 4f electrons held in the core, so their moment and levels are left out. Its PAW file is pslibrary's, regenerated with an added f projector that was set by agreement with VASP.", "The ground state's values with spin–orbit coupling are our DFT code's without it, plus the changes that VASP finds in r²SCAN, since our DFT code can't add it with our PAW files that hold 4f electrons in the core."], "caution": "The crystal's structure or ground state is in some doubt; see the notes after the results.", "structure": {"cell": {"a": 4.296, "b": 25.612, "c": 4.281}, "sites": [["Pr", "4c", 0, 0.1776, 0.25], ["Te", "4c", 0, 0.5737, 0.25], ["Te", "4c", 0, 0.9265, 0.25], ["Se", "4c", 0, 0.2954, 0.25]], "relaxed_in": "r²SCAN+rVV10", "starting_structure": "a calculated one from the Materials Project"}, "values": {"filled_shells": {"Pr 5d": {"electrons_per_atom": 1.9, "centre_eV": null, "lower_mark_eV": null, "upper_mark_eV": -1.3}, "Te 5s": {"electrons_per_atom": 1.9, "centre_eV": -11.44, "lower_mark_eV": -13.3, "upper_mark_eV": -6.2}, "Te 5p": {"electrons_per_atom": 4.1, "centre_eV": -3.16, "lower_mark_eV": null, "upper_mark_eV": -1.0}, "Se 4p": {"electrons_per_atom": 4.7, "centre_eV": -2.72, "lower_mark_eV": -4.0, "upper_mark_eV": -1.4}}, "states_at_the_fermi_level_per_eV_per_atom": 0.16, "mean_states_per_eV_per_atom_in_ranges_from_the_fermi_level": {"−1.5 to 0 eV": 0.43, "−0.3 to 0 eV": 0.17, "0 to 0.3 eV": 0.16, "0 to 1.5 eV": 0.18}, "shares_at_the_fermi_level_percent": {"Te 5p": 81, "Te 5s": 8, "Pr 5d": 4, "Se 4p": 4, "the rest": 4}, "states_at_the_fermi_level_per_eV_per_atom_of_its_element": {"Pr 5d": 0.025, "Te 5s": 0.025, "Te 5p": 0.26, "Se 4p": 0.023}}, "ground_state": {"method": "r²SCAN+rVV10", "program": "our DFT code", "energy_above_hull_meV_per_atom": 5, "magnetic_order_without_4f_moments": "none"}, "notes_on_the_results": {"notes": ["Part of Pr 5d lies far down, among the s bands, which pull its lower mark down to −10.3 eV, and can pull its centre too, which comes out at −3.30 eV, so neither is given as a value.", "Part of Te 5p lies far down, among the s bands, which pull its lower mark down to −6.7 eV, so that isn't given as a value.", "Within 1.5 eV of the Fermi level the density of states, per eV and atom and averaged over about 0.1 eV, is highest (0.82) at −1.40 eV. Within 1.5 eV of the Fermi level it is lowest (0.16) at the Fermi level.", "The remaining notes are on the crystal's structure and ground state.", "The crystal lies 5 meV per atom above another structure of this formula, one from Alexandria in space group Cmcm too, with much the same sites.", "The lower structure of this formula is probably the crystal itself, calculated on other k-points, so the energy above the hull may be only their error."]}, "run_times": {"this_property": ["Our DFT code, r²SCAN+rVV10 single point with density of states (8 atoms, 648 k-points, 3,840-point k-mesh for the density of states): 61 s on 16 vCPUs (AMD EPYC)."]}}